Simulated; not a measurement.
{"formula": "Cs2LiAmI6", "space_group": "Fm-3m", "property": "magnetic ordering temperature, exchange couplings and magnons", "method": {"name": "r²SCAN+rVV10 fit to collinear orders' energies, with a classical Monte Carlo", "program": "The DFT code and UppASD 6.0.2", "known_error": "Our tests had too few crystals with such spins to give its error."}, "notes": ["These values belong to the calculated collinear order, which may well not be the real one, and another order would have others.", "The couplings are from the energies of collinear orders, with the relaxed crystal held. 8 runs were made, in cells of up to 40 atoms. The k-meshes have 12 to 36 points. The order's distortion, which is averaged out of the structure, is left out of these runs too. It lowers the calculated order, so the model can understate that order's stability and its ordering temperature.", "The Curie–Weiss temperature is much rougher than an ordering temperature, and can have the wrong sign where couplings compete.", "With the same couplings, quantum spins S would have mean-field and Curie–Weiss temperatures (S + 1)/S times as large as these classical ones.", "The remaining notes are on the crystal's structure and ground state.", "Nearly all the compounds of Am from which the hull is built are copies of like elements' compounds, so a missing competing phase is likelier than usual.", "A partly filled 5f shell has several states in r²SCAN, and a calculation can end in one that is up to 0.1 eV per atom above the lowest, with another gap and another ranking of the magnetic orders. In our tests against measurement, r²SCAN bound trivalent americium too weakly, by about 0.8 eV for each Am atom, and tetravalent by 0.4. So it can make americium divalent where it really isn't.", "The ground state's moments on americium are the spins alone, without the orbital moments that spin–orbit coupling brings. In trivalent americium, the usual kind, the orbital moment cancels the spin, so americium may really have no moment.", "r²SCAN puts the filled 5f levels of americium too high and the empty ones too low, so the real gap may be much wider than r²SCAN's, as it was by 1.5 to 2 eV in our tests of three dioxides.", "The ground state's two gaps alone don't show whether spin–orbit coupling has inverted the bands.", "r²SCAN+rVV10 can choose the wrong magnetic order, or give one to a crystal that really has none."], "caution": "Some of these results are doubtful; see the notes after them.", "values": {"curie_temperature_K": null}, "structure": {"cell": {"a": 11.96}, "sites": [["Cs", "8c", 0.25, 0.25, 0.25], ["Li", "4a", 0, 0, 0], ["Am", "4b", 0.5, 0.5, 0.5], ["I", "24e", 0.2444, 0, 0]], "relaxed_in": "r²SCAN+rVV10", "starting_structure": "a guess, made by putting other elements into another crystal's structure, with its cell estimated from like compounds, by learned potentials and a fit to DFT's volumes"}, "ground_state": {"method": "r²SCAN+rVV10", "program": "dft", "energy_above_hull_meV_per_atom": 9, "magnetic_order": "ferromagnetic", "kind_of_order_is_decided_in_this_method": false}, "notes_on_the_results": {"notes": ["The fit is too poor for any of the figures below to be given as a value. Such a misfit comes from couplings of more than two spins, from orbitals that are filled differently in different orders, or from longer couplings than could be fitted.", "They are fitted to E = −Σ J e·e over pairs of unit vectors, so a positive J favours parallel spins. There is 1 coupling, out to 8.5 Å, which takes in those of longer bonds. The fit misses the energies by 5.9 meV per spin, where those energies span 22 meV per spin. The spins are Am 6.0 μB, by the orders' net moments. Spin–orbit coupling is left out, and the functional describes the f moments of Am badly, so what follows may be far from the truth.", "The chief couplings in meV, each with the first atom's number of such neighbours: Am–Am +1.38 (12 at 8.46 Å).", "All of one atom's couplings add up to: Am +16.5 meV.", "In the model this order is stable against every small turn, so no spiral, canting or other order lies lower.", "In a classical Monte Carlo (UppASD) it orders at 51 K, against 64 K in mean field. The order's stiffness depends on distant couplings, which stand in for all longer ones, so the Monte Carlo's figure is rough. The Curie–Weiss temperature is +64 K for these classical spins.", "Magnons, by UppASD's linear spin-wave theory without anisotropy: their band is 7.4 meV wide, and the stiffness D of ħω = Dq² is 66 meV Å². That is an exchange stiffness A of 0.37 pJ/m. But the long waves depend too much on distant couplings for that to be given as a value.", "The remaining notes are on the crystal's structure and ground state.", "The magnetic order is undecided, since the lowest states are too close to rank with confidence.", "A distortion to a lower symmetry strains the crystal by up to 1.4% and shifts atoms by up to 0.01 Å, which is averaged out in the structure that is given."]}, "run_times": {"this_property": ["r²SCAN+rVV10 single point, 8 runs (spin-polarised): from 47 s (20 atoms, 36 k-points) to 6.2 min (40 atoms, 12 k-points) on 16 vCPUs (Intel Xeon), summing to 26 min.", "UppASD, classical Heisenberg Monte Carlo temperature scan with the model's ground state and spin waves (1 spin and 6 couplings per cell, supercells of some thousands of spins): 16 s on 16 vCPUs (AMD EPYC).", "Together these used 7.1 vCPU-hours."]}}